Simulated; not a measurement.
{"formula": "CsRb2SbI6", "space_group": "R3", "property": "Mössbauer parameters", "of": {"nucleus": "121Sb"}, "method": {"name": "r²SCAN+rVV10", "program": "dft", "known_error": "In our tests its isomer shifts missed 16 measured ones by 0.5 mm/s on average, and its quadrupole couplings missed 83 measured ones of various elements, three of them Sb's, by 10% in the median."}, "notes": ["The parameters are for atoms at rest. Velocities are for the γ ray of 37.13 keV. The coupling is eQVzz, for the ground level's tabulated quadrupole moment Q of −543 mb (Stone, IAEA, INDC(NDS)-0833, 2021).", "The isomer shift is against InSb, from the density at the nucleus by a straight line that is fitted to the measured shifts of 16 sites. In our tests that line put InSb itself at +0.47 mm/s, and not at zero. How well it ranks similar crystals hasn't been tested.", "Spin–orbit coupling is left out, which can move the gradients at and beside Sb and I. In our tests it moved some heavy elements' by next to nothing, and Bi's in Bi₂Se₃ by over half.", "The remaining notes are on the crystal's structure and ground state.", "The gap of a halide in r²SCAN+rVV10 is typically 25 to 35% too narrow, by our tests.", "With spin–orbit coupling a gap in r²SCAN+rVV10 is usually too narrow, so it needn't be nearer the real one than the gap without."], "structure": {"cell": {"a": 9.046, "c": 21.684}, "sites": [["Cs", "3a", 0, 0, 0], ["Rb", "3a", 0, 0, 0.2083], ["Rb", "3a", 0, 0, 0.7318], ["Sb", "3a", 0, 0, 0.5158], ["I", "9b", 0.0005, 0.7353, 0.6], ["I", "9b", 0.0727, 0.367, 0.1046]], "relaxed_in": "r²SCAN+rVV10", "starting_structure": "a calculated one from the Alexandria database"}, "values": {"sites": {"Sb": {"isomer_shift_mm_per_s": -8.57, "quadrupole_coupling_mm_per_s": 0.11, "Vzz_1e21_V_per_m2": -0.25, "asymmetry": 0, "Vzz_axis": "along c"}}}, "ground_state": {"method": "r²SCAN+rVV10", "program": "dft", "energy_above_hull_meV_per_atom": 76, "magnetic_order": "none"}, "notes_on_the_results": {"notes": ["By Löwdin's projections, Sb's valence shell holds 1.97 s and 2.37 p electrons, of which the p orbital along the axis of Vzz holds 0.79 electrons, and the two across it 0.79 each on average. These counts move charge from anions to cations, so they compare only between sites with like neighbours, and to about 0.03 electron. In our tests an imbalance of under 0.2 electron followed the gradient poorly. In a few test crystals an s electron was worth about −19 mm/s of shift, and a p electron +1."]}, "run_times": {"this_property": ["r²SCAN+rVV10 single point with electric field gradients (10 atoms, 80 k-points): 40 s on 4 vCPUs (Intel Xeon).", "r²SCAN+rVV10 single point (10 atoms, 80 k-points): 68 s on 4 vCPUs (Intel Xeon).", "Together these used 7.2 vCPU-minutes."]}}